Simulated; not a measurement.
{"material": "amorphous Si₄₄B₃₇P₁₉ oxide", "family": "silicate glasses and oxynitrides", "design": {"base": "Si", "second": "P", "second_percent": 19, "third": "B", "third_percent": 37, "fourth": null, "fourth_percent": 0, "nitrogen": 0}, "nominal_atomic_percent": {"B": 12.71, "O": 65.64, "P": 6.53, "Si": 15.12}, "method": "The learned potential PET-MAD-S 1.6 cooled 6 melts of about 99 atoms (starting temperature 4300 to 4500 K) at 120 K/ps, with its pressure corrected to DFT's, to 45% of their starting temperature, and then to 300 K in a few ps. r²SCAN+rVV10 then relaxed each glass's atoms and volume at 0 K. Springs kept the hot anions from pairing. So fast a quench leaves more disorder than a real glass has, and the composition may really crystallise or unmix. VASP then calculated the cells in r²SCAN+rVV10 at one k-point, without spin. A learned potential proposes how the ions follow a strain or a field, and directions in which it slides are pinned. That can leave one cell's modulus a fifth too high. The moduli are Voigt's averages, an upper bound. Neighbours are counted within 1.32 times the cation's usual distance to its three nearest anions, and their means are over the cations. The mean bond length averages each kind of bond's median. The formation energy is from the elements' crystals and molecules, with no correction. The electrons' responses are plain r²SCAN's. The spectrum is of independent electrons on a finer mesh, with the empty bands raised by HSE06's shift. Tauc's line is fitted where α is 30,000 to 200,000 per cm, and no gap is given where it ends well below the cells' lowest transitions. The index is at 633 nm, from ε∞ in a finite field, with that spectrum's dispersion.", "check_against_measurements": {"summary": "Against measurements on dense films and bulk glasses of oxides and oxynitrides, this method's mean error, and its root-mean-square error in a change, were: density 1% low and 5% (45 cases); Young's modulus 18% low and 21% (29 cases); index 1% high and 3% (34 cases); dielectric constant κ 3% low and 37% (76 cases); Tauc gap 13% low and 23% (31 cases, and 1 with no value). Over amorphous materials of all sorts, they were 1% high and 2% for 50 bond lengths, and 1% high and 13% for 53 coordination numbers. No formation energy or thermal conductivity was compared.", "properties": {"density": {"bar": "met", "least_change_taken_as_resolved": "12%"}, "Young's modulus": {"bar": "missed, with an error in a change of 21% (23% among films), against a bar of 11% and 64% for predicting no change", "least_change_taken_as_resolved": "26%"}, "refractive index": {"bar": "missed, with an error in a change of 4.1% among films, against a bar of 3.5% and 19% for predicting no change", "least_change_taken_as_resolved": "7%"}, "dielectric constant κ": {"bar": "missed, with an error in a change of 37% (45% among films), against a bar of 15% and 90% for predicting no change", "least_change_taken_as_resolved": "57%"}, "Tauc gap": {"bar": "missed, with an error in a change of 23%, against a bar of 9% and 39% for predicting no change", "least_change_taken_as_resolved": "26%"}, "mean bond length": {"bar": "missed, with an error in a change of 2.7% among films, against a bar of 2% and 22% for predicting no change", "least_change_taken_as_resolved": "4%"}, "mean coordination number": {"bar": "missed, with an error in a change of 13% (15% among films), against a bar of 10% and 69% for predicting no change", "least_change_taken_as_resolved": "17%"}}}, "density_g_per_cm3": {"mean": 2.127, "standard_error": 0.029, "cells": 6}, "youngs_modulus_gpa": {"mean": 46.674, "standard_error": 3.003, "cells": 5}, "refractive_index": {"mean": 1.465, "standard_error": 0.009, "cells": 4}, "static_dielectric_constant": {"mean": 3.812, "standard_error": 0.143, "cells": 4}, "tauc_gap_ev": {"mean": 7.687, "standard_error": 0.047, "cells": 4}, "mean_coordination": {"mean": 3.676, "standard_error": 0.018, "cells": 6}, "mean_bond_length_angstrom": {"mean": 1.53, "standard_error": 0.002, "cells": 6}, "formation_energy_ev_per_atom": {"mean": -2.66, "standard_error": 0.009, "cells": 6}, "neighbours": {"B": {"O": {"number": 3.107, "median_distance_angstrom": 1.373}}, "O": {"B": {"number": 0.597, "median_distance_angstrom": 1.373}, "P": {"number": 0.4, "median_distance_angstrom": 1.562}, "Si": {"number": 0.926, "median_distance_angstrom": 1.618}}, "P": {"O": {"number": 4.0, "median_distance_angstrom": 1.562}}, "Si": {"O": {"number": 4.011, "median_distance_angstrom": 1.618}}}, "spectrum": {"note": "Near and below the gap it includes the defect states that so fast a quench leaves.", "photon_energy_ev": [6.7, 7.2, 7.7, 8.2, 8.7, 9.2, 9.7, 10.2, 10.7], "epsilon_2": [0.0, 0.004, 0.034, 0.097, 0.202, 0.41, 0.826, 1.299, 1.689]}, "notes_on_the_results": {"remarks": ["Cell 6 gave no elastic constants. They came out unstable, which this method's noise can cause.", "HSE06's highest filled and lowest empty levels at Γ, which may be a defect's, lie 7.21, 6.74, 6.99, 7.04 eV apart in the cells. It puts the six levels on each side of the gap 1.13 eV further apart, on average, than r²SCAN does.", "Tauc's line is fitted to the cells' mean r²SCAN spectrum of independent electrons, raised by that much, where α is 30,000 to 200,000 cm⁻¹. α first reaches 10,000 cm⁻¹ at 7.80 eV and 100,000 cm⁻¹ at 9.20 eV.", "The cells' own indices are 1.476, 1.481, 1.461, 1.441, and those cells' mean density is 2.124 g/cm³."]}, "run_times": ["melt and quench on the learned potential PET-MAD-S 1.6 (with VASP's single points, to correct its pressure), 6 runs (96 to 102 atoms): 6,543 to 8,197 s each on 4 vCPUs (AMD EPYC).", "r²SCAN+rVV10 relaxation in VASP, 6 runs (96 to 102 atoms): 284 to 1,042 s each on 16 vCPUs (AMD EPYC).", "r²SCAN response to a field in VASP, 4 runs (96 to 102 atoms): 944 to 1,273 s each on 16 vCPUs (AMD EPYC, Intel Xeon).", "r²SCAN response to a field in VASP (again, by damped steps, as the Born charges had missed their sum rule), 3 runs (96 to 102 atoms): 1,661 to 2,185 s each on 16 vCPUs (AMD EPYC).", "r²SCAN+rVV10 force constants in VASP, 4 runs (96 to 102 atoms): 457 to 783 s each on 16 vCPUs (AMD EPYC, Intel Xeon).", "r²SCAN+rVV10 elastic constants in VASP, 5 runs (96 to 102 atoms): 781 to 1,313 s each on 16 vCPUs (AMD EPYC, Intel Xeon).", "HSE06 levels in VASP, 4 runs (96 to 102 atoms): 117 to 226 s each on 16 vCPUs (AMD EPYC, Intel Xeon).", "r²SCAN optical spectrum in VASP, 4 runs (96 to 102 atoms): 350 to 561 s each on 16 vCPUs (AMD EPYC, Intel Xeon).", "r²SCAN+rVV10 elastic constants in VASP, with no result: 808 s on 16 vCPUs (Intel Xeon)."]}